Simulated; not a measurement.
{"formula": "Mg3HgS4", "space_group": "P-43m", "property": "point defect", "of": {"defect": "S vacancy"}, "method": {"name": "HSE06 supercell at one k-point, with the atoms held where r²SCAN left them after a search in PBEsol, and corrected for its size", "program": "VASP 6.6.1, with our DFT code for the band gap and the permittivities, and pydefect 0.10.1 for the correction", "known_error": "Seven anion vacancies' levels were 0.5 eV from measured ones on average."}, "notes": ["Charges from +2 to 0 were calculated, in a supercell of 48 atoms whose images lie 9.9 Å apart. There, at one mean-value k-point, away from Γ, VASP relaxed eight defect structures with PBEsol, and then, with r²SCAN, the best at each charge that the defect held. A relaxation stops, often at its first step in the second functional, once it is predicted to gain under 4 meV more in the first or 8 meV in the second, and that gain is counted. One that runs out of steps may have up to 50 meV left. The size correction (after Kumagai and Oba) uses a static permittivity of 8.5.", "Only the nearest neighbours are listed, so longer bonds may be left out.", "The remaining notes are on the crystal's structure and ground state.", "The gap in r²SCAN is typically 20 to 30% too narrow, by our tests."], "caution": "Some of these results are doubtful; see the notes after them.", "structure": {"cell": {"a": 5.724}, "sites": [["Mg", "3c", 0, 0.5, 0.5], ["Hg", "1a", 0, 0, 0], ["S", "4e", 0.2587, 0.2587, 0.2587]], "relaxed_in": "r²SCAN", "starting_structure": "a calculated one, made by putting other elements into a structure from the Materials Project or the Crystallography Open Database and relaxing it with the learned potential PET-OMat"}, "values": {"host_band_gap_eV": 2.98, "stable_charges": [2, 0], "further_charges_may_be_stable": true, "transition_levels": [{"charges": "+2/0", "above_valence_band_eV": 1.63, "below_conduction_band_eV": 1.35}]}, "ground_state": {"method": "r²SCAN", "program": "our DFT code", "energy_above_hull_meV_per_atom": 34, "magnetic_order": "none"}, "notes_on_the_results": {"notes": ["VASP then ran HSE06 on three of the defect's structures and on the perfect cell, with the atoms held. Those are the states that were stable in r²SCAN or might become so, and the hybrid hasn't tested any other charge. The valence-band top is the perfect cell's highest level, moved by r²SCAN's step from its k-point to the true top, and the gap of 3.0 eV is HSE06's by our DFT code. These values leave out spin–orbit coupling, which narrows the ground state's gap by 0.02 eV.", "As the Fermi level rises through the gap, the defect's charge goes from +2 to 0. (+2/0) lies 1.63 eV above the valence-band top and 1.35 eV below the conduction-band bottom. It takes more than one electron at once (negative U), and there the charge +1 lies 0.50 eV higher. No negative state was found to be stable in the gap.", "Counting from the valence-band top, the study from r²SCAN's energies, in the same gap, has (+2/0) at 1.46 eV.", "At a charge of +2, its 3 nearest Mg (at first 2.45 Å away) move about 0.6 Å outwards, and its nearest Hg (at first 2.57 Å away) moves about 0.6 Å outwards. At a charge of 0, one Hg atom nearby moves 1.2 Å towards the site, and then has 3 S at 2.96 Å and 3 Mg at 3.16 Å.", "No run was made at a negative charge, since the search stops where PBEsol shows no level of the defect's own for more electrons, so such a state isn't ruled out.", "HSE06 often makes so wide a gap too narrow, by a few tenths of an eV or, in the widest, by over 2 eV, so levels may lie further from one edge or both than is given, and one just inside the true gap may be missed.", "Another form of this crystal is 4 meV per atom lower, so this one may be unstable to a distortion that this supercell can't hold."]}, "run_times": {"this_property": ["Our DFT code, r²SCAN single point (8 atoms, 54 k-points): 3 s on 4 vCPUs (AMD EPYC 9R45).", "Our DFT code, HSE06 single point with band energies (8 atoms, 54 k-points, bands at 2 k-points): 20 s on 16 vCPUs (AMD EPYC).", "Our DFT code, r²SCAN single point with band energies (8 atoms, 5×5×5 k-mesh, bands at 4 k-points): 5 s on 4 vCPUs (Intel Xeon 6975P-C).", "Our DFT code, r²SCAN DFPT Γ-point phonons, permittivity and Born charges with their ground state (8 atoms, 5×5×5 k-mesh, further k-points of its own for the field's response): 23 s on 16 vCPUs (AMD EPYC).", "pydefect, finite-size charge corrections, 9 runs: 2 s each on 4 vCPUs, summing to 18 s.", "Its runs, timed or not, include those on the perfect crystal, and the semilocal search for the defect's structures."]}}